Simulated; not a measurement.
{"formula": "Lu2Mo3O12", "space_group": "Pbcn", "property": "point defect", "of": {"defect": "C on O's site", "site": ["O", "8d", 0.0312, 0.3221, 0.4268]}, "method": {"name": "r²SCAN supercell at one k-point, searched from several starting structures in PBEsol, corrected for its size, and set against HSE06's band edges", "program": "VASP 6.6.1, with our DFT code for the band edges and the permittivity, and pydefect 0.10.1 for the correction", "known_error": "Twenty-four acceptors' levels were 0.26 eV from measured ones on average, and mostly too deep; formation energies were 0.5 eV off for Schottky and Frenkel pairs, nearly all in halides, and a like calculation of neutral oxygen vacancies was 0.8 eV off."}, "notes": ["The remaining notes are on the crystal's structure and ground state.", "In a wide-gap oxide of Ti, V, Nb, Ta, Mo or W, the gap in r²SCAN is typically 0 to 15% below the measured edge of absorption, by our tests."], "caution": "Some of these results are doubtful; see the notes after them.", "values": {"stable_charges": null, "transition_levels": null, "formation_energy_with_fermi_level_at_valence_band_top_eV": null, "formation_energy_with_fermi_level_in_mid_gap_eV": null}, "structure": {"cell": {"a": 13.753, "b": 9.877, "c": 9.982}, "sites": [["Lu", "8d", 0.1183, 0.2492, 0.0338], ["Mo", "4c", 0, 0.974, 0.25], ["Mo", "8d", 0.1439, 0.3939, 0.383], ["O", "8d", 0.0312, 0.3221, 0.4268], ["O", "8d", 0.0602, 0.1286, 0.8682], ["O", "8d", 0.0858, 0.0778, 0.1684], ["O", "8d", 0.1399, 0.4298, 0.9102], ["O", "8d", 0.1668, 0.3616, 0.2122], ["O", "8d", 0.2364, 0.3216, 0.4826]], "relaxed_in": "r²SCAN", "starting_structure": "a calculated one from the Materials Project"}, "ground_state": {"method": "r²SCAN", "program": "our DFT code", "energy_above_hull_meV_per_atom": 0, "magnetic_order": "none"}, "notes_on_the_results": {"notes": ["Charges from +4 to −2 were calculated, in a supercell of 68 atoms whose images lie 9.9 Å apart. There, at one mean-value k-point, away from Γ, VASP relaxed 26 defect structures with PBEsol, and then, with r²SCAN, the best at each charge that the defect held. A relaxation stops, often at its first step in the second functional, once it is predicted to gain under 4 meV more in the first or 8 meV in the second, and that gain is counted. One that runs out of steps may have up to 50 meV left. The size correction (after Kumagai and Oba) uses a static permittivity of 6.7 to 7.3 by axis. Of three sites it is on the one that is lowest at a charge of −2, by 0.05 and 0.09 eV in PBEsol. Its other charges were started only there, and on another site its levels may differ. Of the six sites that O has, only three were calculated.", "The band edges are HSE06's, by our DFT code, 5.5 eV apart. Aligned by the mean electrostatic potential, HSE06's valence-band top lies 0.72 eV below r²SCAN's, and its conduction-band bottom 0.37 eV above r²SCAN's, whose gap is 4.39 eV with the supercell's settings. Unless it is said below, a deep level stays put while those edges move, so its depth changes by that edge's shift.", "The defect's levels aren't settled, since at a charge of +4 and +1 the whole cell rearranged. Started from the same rearrangement, the perfect supercell gains nothing that matters in PBEsol, so the rearrangement is the defect's own, and reaches too far for this cell.", "The study goes on without counting those runs of the defect, so none of the numbers below is settled. As the Fermi level rises through the gap, the defect's charge goes from +4 to +3, then +2, then +1, then 0, then −1, then −2. (+4/+3) lies 0.65 eV above the valence-band top and 4.83 eV below the conduction-band bottom. (+3/+2) lies 1.28 eV above the valence-band top and 4.21 eV below the conduction-band bottom. (+2/+1) lies 3.01 eV above the valence-band top and 2.47 eV below the conduction-band bottom. (+1/0) lies 3.43 eV above the valence-band top and 2.05 eV below the conduction-band bottom. (0/−1) lies 3.91 eV above the valence-band top and 1.57 eV below the conduction-band bottom. (−1/−2) lies 4.75 eV above the valence-band top and 0.73 eV below the conduction-band bottom.", "At a charge of −2, it has 1 Mo at 1.79 Å and 1 Lu at 2.32 Å, where O had 1 Mo at 1.76 Å and 1 Lu at 2.21 Å, and lies 1.0 Å off the site. At a charge of −1, with one unpaired electron and 54% of the atoms' spin on one C, it has 1 Mo at 1.84 Å and 1 Lu at 2.32 Å, where O had 1 Mo at 1.76 Å and 1 Lu at 2.21 Å. At a charge of 0, with two unpaired electrons and 59% of the atoms' spin on one C, it has 1 Mo at 1.94 Å and 1 Lu at 2.40 Å, where O had 1 Mo at 1.76 Å and 1 Lu at 2.21 Å. At a charge of +1, with one unpaired electron and 44% of the atoms' spin on one C, it has 1 O at 1.35 Å, where O had 1 Mo at 1.76 Å and 1 Lu at 2.21 Å (of which 1 Lu is now 2.42 Å away and 1 Mo is now 1.98 Å away), and lies 0.9 Å off the site, and one O atom has moved 1.0 Å towards the defect's site. At a charge of +2, it has 1 O at 1.27 Å, where O had 1 Mo at 1.76 Å and 1 Lu at 2.21 Å (of which 1 Lu is now 3.31 Å away and 1 Mo is now 2.10 Å away), and lies 1.2 Å off the site, and one Mo atom has moved 1.1 Å away from the defect's site.", "Formation energy, not settled: 4.65 eV with the Fermi level in mid-gap (−2.76 eV at the valence-band top and 3.31 eV at the conduction-band bottom), under the conditions of growth that favour the defect most, with chemical potentials, counted from the elements at 0 K, of 0.00 eV for C and −2.42 eV for O, in equilibrium with elemental C, solid Lu₂MoO₆ from the Materials Project and solid MoO₂ from the Materials Project. Where the energy is below zero, the defect would form until it had moved the Fermi level.", "At a charge of +1 the defect can capture a hole from the valence-band top, which frees 3.01 eV. Its luminescence isn't settled, since its levels aren't, so these numbers are only for information. The atoms then rearrange, by 19.2 amu^½ Å in mass-weighted distance, and give 1.87 eV to phonons, so the emission peaks at 1.14 eV. Of that relaxation, 0.54 eV is the correction for the cell's size, mostly for the ions' polarisation beyond it. The motion and its forces are only those within the cell. An atom moves by 1.5 Å or more, so that distance is too long if a like site lies nearer. By the forces that set off that motion, the phonons' mean energy is 69 meV, and so the Huang–Rhys factor is 27. That makes the band 0.85 eV wide at half its height in the cold, and 0.91 eV at 300 K. The two states' parabolas cross 0.17 eV up, which is the classical barrier to capture without light. Any error in HSE06's gap passes into these energies.", "At a charge of +4, +3 and +1 at least one starting structure didn't settle, or rearranged the whole cell, and is left out.", "These further numbers aren't settled. Another state at a charge of +4 isn't counted, since the whole cell rearranged. If it is counted, then by r²SCAN's own states, at +4, +3, +2, +1, 0, −1 and −2, (+4/+2) lies 1.95 eV above the valence-band top.", "No charge more positive than +4 was calculated, though it may reach one, so a level may be missing, and the formation energy too high. Each charge's spin was chosen at a k-point that splits degenerate levels, and in PBEsol unless another came close there, so a higher one may be the true one. Only the nearest neighbours are listed, so longer bonds may be left out."]}, "run_times": {"this_property": ["Our DFT code, r²SCAN single point (68 atoms, 8 k-points): 43 s on 4 vCPUs (Intel Xeon 6975P-C).", "Our DFT code, HSE06 single point with band energies (68 atoms, 4 k-points, bands at 4 k-points): 17 min on 32 vCPUs (AMD EPYC).", "Our DFT code, r²SCAN single point with band energies (68 atoms, 3×3×3 k-mesh, bands at 4 k-points): 2.1 min on 4 vCPUs (Intel Xeon Platinum 8259CL).", "Our DFT code, r²SCAN DFPT Γ-point phonons, permittivity and Born charges with their ground state (68 atoms, 8 k-points, further k-points of its own for the field's response): 8.0 min on 16 vCPUs (AMD EPYC).", "pydefect, finite-size charge corrections, 28 runs: 2 to 3 s each on 4 vCPUs, summing to 62 s.", "Its runs, timed or not, include those on the perfect crystal, and any on an element, but not those behind its hull of competing phases."]}}